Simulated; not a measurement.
{"formula": "Zr2Co", "space_group": "I4/mcm", "property": "surface energy and work function", "of": {"face": "(1 1 0)", "termination": "half a plane of Zr, with Zr at 1.56 Å beneath it as cut"}, "method": {"name": "r²SCAN on a slab", "program": "dft", "known_error": "In our r²SCAN tests on four faces of Fe and Ni, work functions were 0.25 to 1.0 eV too low, and Fe's mean surface energy matched measurement; other magnets' are untested."}, "notes": ["The slab was started in the crystal's magnetic order, and no other was tried at the face.", "The surface stress is rough: in our test on one face of a metal, it went from 0.8 to 1.9 N/m with the mesh and the thickness.", "The moments are sizes, for each element's outermost atoms, however deep those lie. Each is within a sphere whose radius is about 0.4 of its atom's shortest bond, so a change in that bond at the face changes the value by that alone.", "The cut leaves half of one plane on each side, and a face that ends in a whole plane can have very different values.", "The cut breaks 39.9 Zr–Zr (3.10 to 3.57 Å) and 16.0 Zr–Co (2.71 Å) bonds per nm², for the two new faces together.", "The slab is bare and stoichiometric. A learned potential (PET-OMat) chose its cut and starting positions, from which r²SCAN relaxed it. A reconstruction may have been missed, and no other thickness was tried.", "The remaining notes are on the crystal's structure and ground state.", "r²SCAN puts the magnetic metals Cr, Fe and Co too low in energy beside many of their compounds, so one that has been made can seem unstable, most of all where that element is among its competing phases.", "r²SCAN can give a metal moments that are too large, or that the real one lacks, and can choose the wrong order."], "caution": "The crystal's structure or ground state is in some doubt; see the notes after the results.", "values": {"surface_energy_J_per_m2": 1.9, "work_function_eV": 3.43, "tensile_surface_stress_averaged_over_directions_N_per_m": 1.8, "outer_atoms_move_out_from_slab_middle_A": {"Zr": -0.36}, "moment_within_spheres_of_topmost_atoms_μB": {"Co": {"least": 0.01, "greatest": 1}}, "their_moment_within_spheres_in_the_crystal_μB": {"Co": 0.87}}, "structure": {"cell": {"a": 6.317, "c": 5.598}, "sites": [["Zr", "8h", 0.1752, 0.6752, 0], ["Co", "4a", 0, 0, 0.25]], "relaxed_in": "r²SCAN", "starting_structure": "a measured one from the Crystallography Open Database", "slab": {"atoms": 48, "thickness_A": 17.8, "surface_cell": {"a": 5.28, "b": 9.52, "gamma": 93.9}}}, "ground_state": {"method": "r²SCAN", "program": "dft", "energy_above_hull_meV_per_atom": 46, "magnetic_order": "antiferromagnetic"}, "notes_on_the_results": {"notes": ["Another cut of this face gives 1.94 J/m², as the mean of its two sides.", "The remaining notes are on the crystal's structure and ground state.", "Learned potentials relaxed some other structures of this formula and put them higher, and DFT didn't calculate them, so one may still be lower.", "In its magnetic order, a distortion strains the crystal by up to 0.3%, which is averaged out in the structure that is given."]}, "run_times": {"this_property": ["The learned potential PET-OMat, first guess at the structure, which DFT may not use (12 atoms): 8 s on 4 vCPUs (AMD EPYC).", "The learned potential PET-OMat, screening and relaxations of candidate slabs, 3 runs (at most 96 atoms): from 49 s (1 face) to 2.7 min (13 faces) on 16 vCPUs (AMD EPYC), summing to 4.4 min.", "r²SCAN relaxation in a fixed cell, 4 runs (spin-polarised, cell with vacuum): from 3.7 min (24 atoms, 49 k-points, 5 steps) to 13 min (60 atoms, 16 k-points, 8 steps) on 16 vCPUs (Intel Xeon), summing to 28 min.", "r²SCAN single point, 8 runs (spin-polarised): from 82 s (12 atoms, 968 k-points) to 13 min (48 atoms, 66 k-points, cell with vacuum) on 16 vCPUs, summing to 51 min.", "Together these used 22 vCPU-hours.", "These runs were for 4 cuts of its faces together."]}}